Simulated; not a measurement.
{"material": "BeAu on O-terminated diamond(001)", "family": "contacts to diamond", "design": {"semiconductor": "diamond", "face": "(001)", "contact": "BeAu", "termination": "O"}, "name": "BeAu on O-terminated diamond(001)", "semiconductor": "diamond", "semiconductor_face": "(001)", "contact": "BeAu", "contact_structure": "relaxed from COD 1510595", "contact_space_group": "P2_13", "spin": "none, so any magnetic order is left out", "terminating_element": "O", "segregated_element": null, "method": "Periodic cells of alternating semiconductor and contact, each with two interfaces and its own orientation of the contact, which takes the strain. The learned potential PET-MAD chose each cell's endings and arrangement. Our DFT code then relaxed all but the semiconductor's middle in r²SCAN (PAW, 480 eV). A barrier joins r²SCAN's Fermi level to the bulk's HSE06 band edges through the electrostatic potential in that middle, with spin–orbit coupling in the valence edge. It and the interface energy are means of the cell's two interfaces. The interface energy is against the bulk semiconductor and the strained contact, whose strain energy is the learned potential's, at the chemical potentials given, which are in the middle of any range that is left free, and against the pure element for any added atoms. That with no reservoir has each cell at the potentials that favour it least, of those that the two crystals allow. A relaxation has settled once its forces are under 0.12 eV/Å and the next step promises under 0.03 eV, or once they are under 0.35 eV/Å and two steps have gained under 0.03 eV.", "check_against_measurements": {"summary": "This method failed its comparison with measurements on such contacts. Against published hole barriers of 38 contacts on bare or terminated diamond, it was 0.62 eV off (root mean square), and 0.31 eV too high on average. The difference between two contacts or terminations was 0.66 eV off, which ties with the 0.67 eV of predicting none. Compounds and interface energies are unchecked. That comparison came before terminated faces were made to keep their order, and a rerun of most of those cases was no better. The calculated gap is 5.30 eV, against a measured 5.47 (as quoted by Baumann and Nemanich, Journal of Applied Physics 83, 2072, 1998). So these values are this method's, and aren't known to be a real contact's.", "properties": {}}, "notes": ["with one cell, the barrier is that of the arrangement found, and another search could give a different one", "the interface energy includes the added atoms' binding, against their own gas or crystal, so it can be negative", "every interface is clean and at 0 K; the search lets the outer 3 to 4 Å of each crystal mix, which for a reactive metal can take up most or all of the contact, as that may be only 11 Å thick", "the search is short and can miss the lowest arrangement, and the barriers have no image lowering or band bending", "the k-mesh is shifted to leave out the zone's centre, so states at a band's very edge aren't sampled; a negative barrier means that the Fermi level lies in the band, and its size is rough", "VASP supplied the band edges' small steps from the k-mesh to the true extrema, and the spin–orbit shift", "each face has one terminating atom for each of its outer atoms, and the search favoured arrangements that keep that layer on it under the contact"], "electron_barrier_eV": 3.13, "hole_barrier_eV": 2.17, "hse06_band_gap_eV": 5.3, "interface_energy_J_per_m2": -4.23, "interface_energy_with_no_reservoir_J_per_m2": -4.16, "values_are": "means over the cells", "cells_without_a_result": 0, "barrier_standard_error_eV": 0.52, "barrier_standard_error_is": "from the 0.52 eV by which such a contact's cells usually scatter", "chemical_potentials_against_the_elements_eV": {"C": 0.0, "Be": -0.13, "Au": -0.13}, "cells": [{"contact_face": "(110)", "contact_strains_percent": [-1.3, -6.9], "area_angstrom2": 57.1, "formula": "C189Au32Be36O18", "electron_barrier_eV": 3.13, "hole_barrier_eV": 2.17, "interface_energy_J_per_m2": -4.23, "rough_electron_barriers_at_the_semiconductors_upper_and_lower_faces_from_the_field_in_its_middle_eV": [3.22, 3.04], "k_mesh": [4, 4, 1], "largest_force_eV_per_angstrom": 0.237, "relaxation_settled": true, "thickest_mixed_layer_angstrom": 0.0, "contact_atoms": 68, "contact_atoms_over_3.6_angstrom_from_the_semiconductors": 56, "structure_from_the_learned_potential": {"lattice_angstrom": [[-7.553, 0.0, 0.0], [-2.518, -7.553, 0.0], [-3.664, -2.386, 37.23]], "species": ["Be", "Be", "Au", "Au", "Au", "Au", "Au", "Au", "Au", "Au", "Be", "Be", "Be", "Be", "Be", "Be", "O", "O", "O", "O", "O", "O", "O", "O", "O", "C", "C", "C", "C", "C", "C", "C", "C", "C", "C", "C", "C", "C", "C", "C", "C", "C", "C", "C", "C", "C", "C", "C", "C", "C", "C", "C", "C", "C", "C", "C", "C", "C", "C", "C", "C", "C", "C", "C", "C", "C", "C", "C", "C", "C", "C", "C", "C", "C", "C", "C", "C", "C", "C", "C", "C", "C", "C", "C", "C", "C", "C", "C", "C", "C", "C", "C", "C", "C", "C", "C", "C", "C", "C", "C", "C", "C", "C", "C", "C", "C", "C", "C", "C", "C", "C", "C", "C", "C", "C", "C", "C", "C", "C", "C", "C", "C", "C", "C", "C", "C", "C", "C", "C", "C", "C", "C", "C", "C", "C", "C", "C", "C", "C", "C", "C", "C", "C", "C", "C", "C", "C", "C", "C", "C", "C", "C", "C", "C", "C", "C", "C", "C", "C", "C", "C", "C", "C", "C", "C", "C", "C", "C", "C", "C", "C", "C", "C", "C", "C", "C", "C", "C", "C", "C", "C", "C", "C", "C", "C", "C", "C", "C", "C", "C", "C", "C", "C", "C", "C", "C", "C", "C", "C", "C", "C", "C", "C", "C", "C", "C", "C", "C", "C", "C", "C", "C", "C", "C", "O", "O", "O", "O", "O", "O", "O", "O", "O", "Be", "Be", "Be", "Be", "Be", "Be", "Au", "Au", "Au", "Au", "Au", "Au", "Au", "Au", "Be", "Be", "Be", "Be", "Be", "Be", "Be", "Be", "Au", "Au", "Au", "Au", "Au", "Au", "Au", "Au", "Be", "Be", "Be", "Be", "Be", "Be", "Be", "Be", "Au", "Au", "Au", "Au", "Au", "Au", "Au", "Au", "Be", "Be", "Be", "Be", "Be", "Be"], "cartesian_positions_angstrom": [[-3.21, -4.766, -13.628], [-5.507, -1.26, -13.295], [-7.357, -6.391, -13.1], [-2.069, -2.479, -13.267], [-4.646, -3.294, -12.423], [-7.304, -0.306, -12.17], [-4.513, -6.218, -12.225], [-7.273, -3.248, -12.019], [-9.45, -5.041, -11.776], [-3.604, -0.817, -11.512], [-1.454, -0.873, -10.337], [-5.006, -2.865, -10.138], [-7.234, -4.207, -9.802], [-2.883, -6.223, -9.757], [-2.391, -3.485, -9.739], [-6.183, -7.004, -9.664], [-1.379, -2.154, -9.45], [-6.39, -5.48, -9.425], [-3.533, -4.867, -9.317], [-3.748, -2.543, -9.285], [-3.812, -7.356, -9.183], [-6.207, -3.183, -9.148], [-8.659, -4.298, -9.027], [-6.261, -1.091, -8.754], [-8.946, -6.443, -8.764], [-6.287, -2.354, -8.063], [-1.296, -1.968, -8.036], [-8.798, -5.168, -8.012], [-6.288, -5.61, -7.99], [-3.738, -4.608, -7.961], [-3.778, -2.912, -7.938], [-6.285, -7.223, -7.923], [-6.31, -0.009, -7.904], [-1.276, -0.353, -7.887], [-7.565, -2.447, -7.213], [-5.026, -5.068, -7.195], [-7.547, -5.146, -7.152], [-2.522, -2.479, -7.144], [-5.042, -2.538, -7.153], [-2.496, -4.992, -7.121], [-7.538, -7.538, -7.079], [-2.531, 0.001, -7.08], [-0.015, -0.03, -7.064], [-7.547, -3.781, -6.33], [-5.099, -3.792, -6.262], [-5.022, -1.276, -6.241], [-4.969, -6.29, -6.218], [-2.537, -6.286, -6.228], [-2.454, -3.752, -6.23], [-2.576, -1.252, -6.208], [-7.534, -1.267, -6.194], [-7.572, -6.314, -6.178], [-6.307, -3.783, -5.366], [-8.788, -3.774, -5.366], [-3.783, -3.77, -5.362], [-1.265, -1.276, -5.328], [-3.764, -6.285, -5.323], [-3.793, -1.262, -5.33], [-6.284, -6.297, -5.332], [-6.289, -1.269, -5.327], [-8.817, -6.286, -5.321], [-6.295, -2.524, -4.452], [-3.784, -2.517, -4.454], [-6.3, -5.041, -4.457], [-1.254, -2.529, -4.449], [-1.256, -0.003, -4.446], [-3.773, -5.026, -4.455], [-3.776, -0.002, -4.443], [-8.81, -5.028, -4.449], [-8.814, -7.551, -4.445], [-2.518, -5.036, -3.561], [-2.518, -2.518, -3.561], [-7.553, -5.036, -3.561], [-7.553, -2.518, -3.561], [-7.553, 0.0, -3.561], [-5.036, -5.036, -3.561], [-5.036, -2.518, -3.561], [-5.036, 0.0, -3.561], [-2.518, 0.0, -3.561], [-2.518, -3.777, -2.67], [-2.518, -1.259, -2.67], [-7.553, -3.777, -2.67], [-7.553, -1.259, -2.67], [-2.518, -6.294, -2.67], [-5.036, -3.777, -2.67], [-5.036, -1.259, -2.67], [-7.553, -6.294, -2.67], [-5.036, -6.294, -2.67], [-8.812, -6.294, -1.78], [-1.259, -3.777, -1.78], [-6.294, -6.294, -1.78], [-6.294, -3.777, -1.78], [-6.294, -1.259, -1.78], [-3.777, -6.294, -1.78], [-3.777, -3.777, -1.78], [-3.777, -1.259, -1.78], [-1.259, -1.259, -1.78], [-8.812, -5.036, -0.89], [-1.259, -2.518, -0.89], [-6.294, -5.036, -0.89], [-6.294, -2.518, -0.89], [-6.294, 0.0, -0.89], [-3.777, -5.036, -0.89], [-3.777, -2.518, -0.89], [-3.777, 0.0, -0.89], [-1.259, 0.0, -0.89], [-7.553, -7.553, 0.0], [-7.553, -5.036, 0.0], [-5.036, -7.553, 0.0], [-5.036, -5.036, 0.0], [-5.036, -2.518, 0.0], [-2.518, -7.553, 0.0], [-2.518, -5.036, 0.0], [-2.518, -2.518, 0.0], [-7.553, -2.518, 0.0], [-7.553, -6.294, 0.89], [-7.553, -3.777, 0.89], [-5.036, -6.294, 0.89], [-5.036, -3.777, 0.89], [-5.036, -1.259, 0.89], [-2.518, -6.294, 0.89], [-2.518, -3.777, 0.89], [-2.518, -1.259, 0.89], [-7.553, -1.259, 0.89], [-3.777, -1.259, 1.78], [-6.294, -6.294, 1.78], [-1.259, -1.259, 1.78], [-3.777, -6.294, 1.78], [-3.777, -3.777, 1.78], [-6.294, -1.259, 1.78], [-8.812, -6.294, 1.78], [-8.812, -3.777, 1.78], [-6.294, -3.777, 1.78], [-6.294, -7.553, 2.67], [-6.294, -5.036, 2.67], [-3.777, -7.553, 2.67], [-3.777, -5.036, 2.67], [-3.777, -2.518, 2.67], [-8.812, -7.553, 2.67], [-8.812, -5.036, 2.67], [-1.259, -2.518, 2.67], [-6.294, -2.518, 2.67], [-2.518, -2.518, 3.561], [-2.518, 0.0, 3.561], [-7.553, -2.518, 3.561], [-2.518, -7.553, 3.561], [-2.518, -5.036, 3.561], [-5.036, -2.518, 3.561], [-7.553, -7.553, 3.561], [-7.553, -5.036, 3.561], [-5.036, -5.036, 3.561], [-5.039, -3.778, 4.449], [-2.523, -1.259, 4.447], [-7.552, -1.256, 4.448], [-5.041, -1.257, 4.451], [-7.555, -6.294, 4.45], [-7.554, -3.779, 4.45], [-2.518, -6.293, 4.448], [-2.517, -3.776, 4.448], [-5.04, -6.297, 4.448], [-1.256, -1.263, 5.325], [-8.805, -3.787, 5.335], [-3.784, -3.77, 5.331], [-3.79, -1.25, 5.335], [-3.779, -6.289, 5.329], [-6.301, -6.291, 5.342], [-8.81, -6.299, 5.34], [-6.297, -3.778, 5.347], [-6.295, -1.263, 5.349], [-1.252, -2.524, 6.204], [-3.784, -2.509, 6.213], [-3.786, -5.028, 6.214], [-1.253, 0.001, 6.205], [-8.818, -5.051, 6.235], [-6.3, -5.035, 6.239], [-6.297, -7.544, 6.238], [-6.294, -2.52, 6.249], [-6.296, -0.005, 6.237], [-2.514, -2.507, 7.047], [-2.539, -5.039, 7.096], [-5.019, -7.536, 7.086], [-5.043, -5.018, 7.124], [-7.554, -0.015, 7.116], [-7.551, -2.519, 7.132], [-7.553, -5.048, 7.142], [-5.039, -2.519, 7.15], [-5.046, -0.01, 7.154], [-2.496, -1.263, 7.911], [-2.531, -3.743, 7.917], [-5.031, -6.254, 7.995], [-2.548, -6.332, 7.99], [-7.57, -3.798, 8.02], [-7.55, -1.255, 8.034], [-7.569, -6.306, 8.046], [-5.029, -3.769, 8.053], [-5.01, -1.268, 8.059], [-1.316, -3.785, 8.824], [-1.296, -1.247, 8.842], [-3.668, -1.265, 8.852], [-3.724, -3.746, 8.878], [-3.798, -6.286, 8.92], [-8.889, -6.289, 8.951], [-6.255, -6.307, 8.958], [-6.32, -3.794, 9.001], [-6.288, -1.259, 9.03], [-1.267, -2.524, 9.642], [-3.418, -4.992, 9.717], [-1.742, -4.994, 9.715], [-3.639, -2.488, 9.729], [-3.325, -0.052, 9.715], [-1.686, -0.005, 9.732], [-6.293, -5.077, 9.752], [-8.875, -7.52, 9.753], [-6.469, -2.555, 9.936], [-2.374, -2.578, 10.491], [-7.756, -2.501, 10.523], [-3.78, -0.304, 11.044], [-3.82, -4.77, 11.069], [-8.935, -4.855, 11.074], [-6.444, -5.167, 11.108], [-8.795, -7.404, 11.084], [-1.352, -0.061, 11.11], [-5.735, -2.665, 11.132], [-4.377, -1.88, 11.187], [-7.846, -5.818, 11.66], [-2.561, -3.903, 11.644], [-5.265, -4.18, 11.642], [-7.584, -0.069, 11.92], [-2.575, -0.43, 12.11], [-3.288, -2.512, 13.317], [-8.274, -6.681, 13.752], [-0.608, -0.372, 14.116], [-5.507, -4.076, 14.123], [-5.658, -6.851, 14.371], [-8.273, -3.111, 14.459], [-2.742, -5.097, 15.008], [-5.038, -1.415, 15.251], [-2.539, -1.398, 15.368], [-7.435, -5.149, 15.215], [-9.246, -7.278, 16.012], [-4.143, -3.5, 16.042], [-6.648, -2.906, 16.184], [-4.102, -6.63, 16.248], [-1.66, -3.575, 16.609], [-6.623, -7.318, 16.764], [-0.761, -1.221, 16.922], [-5.794, -5.019, 16.937], [-3.27, -2.002, 17.681], [-8.356, -5.747, 17.517], [-5.813, -1.02, 18.062], [-3.297, -4.799, 18.077], [-7.458, -3.297, 18.658], [-4.9, -7.078, 18.715], [-5.064, -3.286, 18.774], [-2.516, -7.03, 18.75], [-6.632, -5.464, 19.419], [-1.57, -1.718, 19.51], [-4.106, -0.898, 19.799], [-1.577, -4.646, 19.799], [-6.652, -1.667, 20.279], [-4.066, -5.428, 20.348], [-8.355, -6.815, 20.406], [-3.308, -3.084, 20.498], [-0.772, -0.143, 21.146], [-5.859, -3.881, 21.1], [-5.841, -6.682, 21.512], [-8.368, -2.923, 21.649], [-4.95, -1.388, 22.183], [-2.404, -5.239, 22.28], [-2.561, -1.367, 22.372], [-7.557, -5.116, 22.377], [-4.069, -3.552, 22.926], [-9.266, -7.404, 23.195], [-4.182, -6.666, 23.235], [-6.637, -2.687, 23.35]]}, "structure_relaxed_in_r2scan": {"lattice_angstrom": [[-7.553, 0.0, 0.0], [-2.518, -7.553, 0.0], [-3.569, -2.272, 37.231]], "species": ["Be", "Be", "Au", "Au", "Au", "Au", "Au", "Au", "Au", "Au", "Be", "Be", "Be", "Be", "Be", "Be", "O", "O", "O", "O", "O", "O", "O", "O", "O", "C", "C", "C", "C", "C", "C", "C", "C", "C", "C", "C", "C", "C", "C", "C", "C", "C", "C", "C", "C", "C", "C", "C", "C", "C", "C", "C", "C", "C", "C", "C", "C", "C", "C", "C", "C", "C", "C", "C", "C", "C", "C", "C", "C", "C", "C", "C", "C", "C", "C", "C", "C", "C", "C", "C", "C", "C", "C", "C", "C", "C", "C", "C", "C", "C", "C", "C", "C", "C", "C", "C", "C", "C", "C", "C", "C", "C", "C", "C", "C", "C", "C", "C", "C", "C", "C", "C", "C", "C", "C", "C", "C", "C", "C", "C", "C", "C", "C", "C", "C", "C", "C", "C", "C", "C", "C", "C", "C", "C", "C", "C", "C", "C", "C", "C", "C", "C", "C", "C", "C", "C", "C", "C", "C", "C", "C", "C", "C", "C", "C", "C", "C", "C", "C", "C", "C", "C", "C", "C", "C", "C", "C", "C", "C", "C", "C", "C", "C", "C", "C", "C", "C", "C", "C", "C", "C", "C", "C", "C", "C", "C", "C", "C", "C", "C", "C", "C", "C", "C", "C", "C", "C", "C", "C", "C", "C", "C", "C", "C", "C", "C", "C", "C", "C", "C", "C", "C", "C", "C", "O", "O", "O", "O", "O", "O", "O", "O", "O", "Be", "Be", "Be", "Be", "Be", "Be", "Au", "Au", "Au", "Au", "Au", "Au", "Au", "Au", "Be", "Be", "Be", "Be", "Be", "Be", "Be", "Be", "Au", "Au", "Au", "Au", "Au", "Au", "Au", "Au", "Be", "Be", "Be", "Be", "Be", "Be", "Be", "Be", "Au", "Au", "Au", "Au", "Au", "Au", "Au", "Au", "Be", "Be", "Be", "Be", "Be", "Be"], "cartesian_positions_angstrom": [[-3.244, -4.796, -13.688], [-5.486, -1.337, -13.316], [-7.411, -6.488, -13.179], [-2.064, -2.545, -13.227], [-4.645, -3.346, -12.398], [-7.292, -0.348, -12.142], [-4.489, -6.242, -12.202], [-7.26, -3.303, -12.009], [-9.437, -5.086, -11.79], [-3.594, -0.818, -11.548], [-1.482, -0.877, -10.358], [-5.018, -2.859, -10.149], [-7.232, -4.206, -9.825], [-2.941, -6.218, -9.814], [-2.375, -3.47, -9.766], [-6.196, -7.022, -9.693], [-1.369, -2.152, -9.441], [-6.402, -5.488, -9.424], [-3.55, -4.878, -9.308], [-3.755, -2.55, -9.28], [-3.814, -7.37, -9.19], [-6.206, -3.192, -9.138], [-8.664, -4.295, -9.028], [-6.259, -1.088, -8.751], [-8.945, -6.436, -8.76], [-6.281, -2.355, -8.066], [-1.294, -1.973, -8.035], [-8.8, -5.168, -8.016], [-6.293, -5.608, -7.991], [-3.739, -4.612, -7.965], [-3.79, -2.908, -7.944], [-6.284, -7.216, -7.924], [-6.313, -0.005, -7.906], [-1.271, -0.356, -7.901], [-7.56, -2.447, -7.212], [-5.03, -5.067, -7.196], [-7.545, -5.146, -7.154], [-2.524, -2.483, -7.156], [-5.047, -2.533, -7.146], [-2.5, -4.992, -7.126], [-7.54, -7.52, -7.087], [-2.528, -0.002, -7.089], [-0.018, -0.026, -7.065], [-7.556, -3.783, -6.329], [-5.103, -3.794, -6.259], [-5.014, -1.261, -6.244], [-4.975, -6.295, -6.225], [-2.538, -6.282, -6.229], [-2.446, -3.752, -6.232], [-2.577, -1.257, -6.215], [-7.538, -1.265, -6.193], [-7.574, -6.309, -6.172], [-6.317, -3.778, -5.37], [-8.786, -3.772, -5.356], [-3.778, -3.777, -5.369], [-1.27, -1.268, -5.334], [-3.768, -6.284, -5.329], [-3.788, -1.265, -5.327], [-6.284, -6.288, -5.33], [-6.285, -1.268, -5.334], [-8.822, -6.291, -5.32], [-6.296, -2.522, -4.455], [-3.784, -2.525, -4.455], [-6.299, -5.031, -4.456], [-1.252, -2.518, -4.451], [-1.257, -0.0, -4.447], [-3.772, -5.029, -4.454], [-3.776, 0.001, -4.446], [-8.81, -5.031, -4.449], [-8.815, -7.556, -4.444], [-2.518, -5.036, -3.561], [-2.518, -2.518, -3.561], [-7.553, -5.036, -3.561], [-7.553, -2.518, -3.561], [-7.553, 0.0, -3.561], [-5.036, -5.036, -3.561], [-5.036, -2.518, -3.561], [-5.036, 0.0, -3.561], [-2.518, 0.0, -3.561], [-2.518, -3.777, -2.67], [-2.518, -1.259, -2.67], [-7.553, -3.777, -2.67], [-7.553, -1.259, -2.67], [-2.518, -6.294, -2.67], [-5.036, -3.777, -2.67], [-5.036, -1.259, -2.67], [-7.553, -6.294, -2.67], [-5.036, -6.294, -2.67], [-8.812, -6.294, -1.78], [-1.259, -3.777, -1.78], [-6.294, -6.294, -1.78], [-6.294, -3.777, -1.78], [-6.294, -1.259, -1.78], [-3.777, -6.294, -1.78], [-3.777, -3.777, -1.78], [-3.777, -1.259, -1.78], [-1.259, -1.259, -1.78], [-8.812, -5.036, -0.89], [-1.259, -2.518, -0.89], [-6.294, -5.036, -0.89], [-6.294, -2.518, -0.89], [-6.294, 0.0, -0.89], [-3.777, -5.036, -0.89], [-3.777, -2.518, -0.89], [-3.777, 0.0, -0.89], [-1.259, 0.0, -0.89], [-7.553, -7.553, 0.0], [-7.553, -5.036, 0.0], [-5.036, -7.553, 0.0], [-5.036, -5.036, 0.0], [-5.036, -2.518, 0.0], [-2.518, -7.553, 0.0], [-2.518, -5.036, 0.0], [-2.518, -2.518, 0.0], [-7.553, -2.518, 0.0], [-7.553, -6.294, 0.89], [-7.553, -3.777, 0.89], [-5.036, -6.294, 0.89], [-5.036, -3.777, 0.89], [-5.036, -1.259, 0.89], [-2.518, -6.294, 0.89], [-2.518, -3.777, 0.89], [-2.518, -1.259, 0.89], [-7.553, -1.259, 0.89], [-3.777, -1.259, 1.78], [-6.294, -6.294, 1.78], [-1.259, -1.259, 1.78], [-3.777, -6.294, 1.78], [-3.777, -3.777, 1.78], [-6.294, -1.259, 1.78], [-8.812, -6.294, 1.78], [-8.812, -3.777, 1.78], [-6.294, -3.777, 1.78], [-6.294, -7.553, 2.67], [-6.294, -5.036, 2.67], [-3.777, -7.553, 2.67], [-3.777, -5.036, 2.67], [-3.777, -2.518, 2.67], [-8.812, -7.553, 2.67], [-8.812, -5.036, 2.67], [-1.259, -2.518, 2.67], [-6.294, -2.518, 2.67], [-2.518, -2.518, 3.561], [-2.518, 0.0, 3.561], [-7.553, -2.518, 3.561], [-2.518, -7.553, 3.561], [-2.518, -5.036, 3.561], [-5.036, -2.518, 3.561], [-7.553, -7.553, 3.561], [-7.553, -5.036, 3.561], [-5.036, -5.036, 3.561], [-5.038, -3.778, 4.45], [-2.52, -1.258, 4.449], [-7.55, -1.257, 4.449], [-5.038, -1.257, 4.452], [-7.552, -6.294, 4.452], [-7.553, -3.779, 4.451], [-2.515, -6.294, 4.451], [-2.517, -3.778, 4.449], [-5.04, -6.295, 4.451], [-1.253, -1.259, 5.329], [-8.805, -3.782, 5.339], [-3.783, -3.774, 5.334], [-3.787, -1.254, 5.341], [-3.777, -6.293, 5.332], [-6.3, -6.29, 5.349], [-8.806, -6.301, 5.346], [-6.296, -3.774, 5.349], [-6.293, -1.268, 5.35], [-1.248, -2.519, 6.21], [-3.787, -2.514, 6.218], [-3.785, -5.033, 6.221], [-1.253, 0.002, 6.216], [-8.811, -5.05, 6.235], [-6.295, -5.03, 6.242], [-6.3, -7.544, 6.24], [-6.292, -2.52, 6.256], [-6.291, -0.01, 6.24], [-2.513, -2.514, 7.052], [-2.533, -5.046, 7.1], [-5.024, -7.534, 7.093], [-5.04, -5.019, 7.134], [-7.549, -0.008, 7.122], [-7.554, -2.525, 7.141], [-7.546, -5.056, 7.143], [-5.036, -2.514, 7.156], [-5.047, -0.003, 7.16], [-2.499, -1.267, 7.912], [-2.527, -3.751, 7.923], [-5.032, -6.255, 8.007], [-2.549, -6.33, 8.006], [-7.565, -3.81, 8.023], [-7.554, -1.25, 8.034], [-7.564, -6.306, 8.068], [-5.032, -3.766, 8.057], [-5.014, -1.261, 8.064], [-1.311, -3.791, 8.836], [-1.3, -1.25, 8.852], [-3.672, -1.272, 8.856], [-3.726, -3.741, 8.877], [-3.801, -6.285, 8.943], [-8.879, -6.296, 8.957], [-6.261, -6.306, 8.963], [-6.32, -3.801, 8.998], [-6.288, -1.262, 9.018], [-1.27, -2.53, 9.654], [-3.417, -4.984, 9.728], [-1.729, -5.004, 9.73], [-3.642, -2.488, 9.738], [-3.34, -0.054, 9.722], [-1.695, -0.012, 9.749], [-6.314, -5.077, 9.764], [-8.864, -7.53, 9.766], [-6.461, -2.555, 9.936], [-2.375, -2.574, 10.494], [-7.751, -2.504, 10.517], [-3.796, -0.3, 11.044], [-3.822, -4.77, 11.063], [-8.948, -4.85, 11.088], [-6.438, -5.154, 11.125], [-8.877, -7.422, 11.087], [-1.384, -0.069, 11.122], [-5.741, -2.645, 11.129], [-4.382, -1.876, 11.209], [-7.823, -5.742, 11.713], [-2.583, -3.894, 11.648], [-5.27, -4.162, 11.677], [-7.625, -0.12, 11.945], [-2.608, -0.354, 12.136], [-3.324, -2.541, 13.333], [-8.301, -6.671, 13.738], [-0.635, -0.312, 14.131], [-5.545, -4.061, 14.101], [-5.695, -6.812, 14.365], [-8.313, -3.068, 14.414], [-2.769, -5.092, 15.044], [-5.094, -1.397, 15.221], [-2.565, -1.388, 15.408], [-7.468, -5.119, 15.196], [-9.266, -7.273, 16.064], [-4.137, -3.445, 16.071], [-6.679, -2.875, 16.166], [-4.148, -6.632, 16.287], [-1.678, -3.563, 16.575], [-6.628, -7.307, 16.716], [-0.771, -1.198, 16.948], [-5.806, -4.964, 16.93], [-3.274, -1.998, 17.721], [-8.364, -5.743, 17.511], [-5.798, -0.999, 18.088], [-3.299, -4.808, 18.089], [-7.509, -3.298, 18.628], [-4.967, -7.06, 18.702], [-5.067, -3.254, 18.777], [-2.514, -7.004, 18.795], [-6.593, -5.388, 19.423], [-1.49, -1.611, 19.506], [-4.088, -0.939, 19.85], [-1.579, -4.725, 19.806], [-6.594, -1.641, 20.254], [-4.0, -5.403, 20.319], [-8.284, -6.805, 20.491], [-3.208, -3.044, 20.552], [-0.703, -0.084, 21.158], [-5.761, -3.855, 21.058], [-5.774, -6.642, 21.484], [-8.257, -2.904, 21.578], [-4.93, -1.379, 22.24], [-2.352, -5.184, 22.307], [-2.513, -1.306, 22.274], [-7.47, -5.044, 22.428], [-3.943, -3.498, 22.964], [-9.171, -7.329, 23.208], [-4.122, -6.626, 23.23], [-6.57, -2.723, 23.287]]}}], "notes_on_the_results": {"notes": ["the search could add or remove atoms at the chemical potentials given, as if from a reservoir, and the interface energy includes what that gained; had the two crystals been their only source, with pure elements left over, the same cells would give −4.16 J/m², or less if those elements reacted in turn"]}, "run_times": ["structure search with the learned potential PET-MAD (275 atoms): 2,796 s on 16 vCPUs (AMD EPYC).", "r²SCAN relaxation in our DFT code (275 atoms): 575 s on 16 vCPUs (AMD EPYC).", "r²SCAN single point in our DFT code (275 atoms): 1,143 s on 16 vCPUs (AMD EPYC)."]}